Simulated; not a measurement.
{"formula": "Tl2CdSnSe4", "space_group": "I-42m", "property": "the gap and the moments in a hybrid functional", "method": {"name": "a hybrid functional, starting from the crystal as relaxed in r²SCAN+rVV10", "program": "dft", "settings": {"hybrid": "r2SCANh"}, "run_in": "r²SCANh", "as_run": ["The DFT code calculated the crystal as relaxed in r²SCAN+rVV10, with no atom moved, in r²SCANh, which has 10% exact exchange at every range, with the rest of exchange and correlation from r²SCAN."], "in_general": "Bands and any moments are made self-consistent in the hybrid from the ground state's magnetic order, with atoms held and without spin–orbit coupling. The less a crystal screens, the more exact exchange it needs. In our tests against 125 nonmagnetic solids' measured gaps, HSE06 was mostly nearer where PBE0 gave under 5 eV, which averaged 0.5 too wide. PBE0 was nearer above. Beyond 6.5 eV both fell short. The DFT code gives the levels and the moments, and our own scripts find the band edges among them.", "caveats": ["Spin–orbit coupling, which is left out, may narrow this gap. In our tests on 202 insulators with thallium, pooled over methods from PBE and r²SCAN to hybrids and G₀W₀, it took 0.15 eV off the gap in the median, and up to 1.0."]}, "notes": ["The DFT code calculated the crystal as relaxed in r²SCAN+rVV10, with no atom moved, in r²SCANh, which has 10% exact exchange at every range, with the rest of exchange and correlation from r²SCAN."], "structure": {"cell": {"a": 8.045, "c": 6.885}, "sites": [["Tl", "4c", 0, 0.5, 0], ["Cd", "2a", 0, 0, 0], ["Sn", "2b", 0, 0, 0.5], ["Se", "8i", 0.1739, 0.1739, 0.2655]], "relaxed_in": "r²SCAN+rVV10", "starting_structure": "a calculated one, made by putting other elements into a structure from the Materials Project or the Crystallography Open Database and relaxing it with the learned potential PET-OMat"}, "values": {"band_gap_by_r²SCANh_in_eV": 1.36}, "notes_on_the_results": {"notes": ["Band gap (r²SCANh): 1.36 eV, direct, at the zone-boundary point k = (1, 0, 0). Spin–orbit coupling, which is left out, may narrow this gap. In our tests on 202 insulators with thallium, pooled over methods from PBE and r²SCAN to hybrids and G₀W₀, it took 0.15 eV off the gap in the median, and up to 1.0. r²SCAN+rVV10's own gap is 0.92 eV, and direct. Here k is in the reciprocal axes of the conventional cell."]}, "run_times": {"this_calculation": ["r²SCANh single point (8 atoms, 4×4×4 k-mesh): 29 s on 16 vCPUs (AMD EPYC).", "r²SCANh single point with band energies (8 atoms, 4×4×4 k-mesh, bands at 2 k-points): 32 s on 16 vCPUs (AMD EPYC).", "Together these used 16 vCPU-minutes."]}}